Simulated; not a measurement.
{"formula": "La5Tc2O12", "space_group": "C2/m", "property": "electric field gradients and quadrupole couplings", "method": {"name": "r²SCAN", "program": "dft", "known_error": "In our tests on 74 crystals, none a known magnet or with a U, 83 quadrupole couplings lay typically 10% from the measured ones, but small ones can be far off, and in four salts with nearly degenerate d orbitals Fe's Mössbauer splittings were mostly 1.6 to 3 times too large."}, "notes": ["The gradients are for atoms at rest. Vzz is the tensor's principal value of largest size. A coupling is the size of eQVzz/h, for the isotope's tabulated quadrupole moment Q (Stone, IAEA, INDC(NDS)-0833, 2021). A site's number counts its element's sites in the structure's order.", "The gradients are those of the magnetic state, whose order, uneven filling of the orbitals or slight distortion can give a site a gradient or an asymmetry that the structure's symmetry forbids. Where it makes a site's atoms differ, the largest is given. An NQR line leaves out the hyperfine field of that order, which would split it.", "The remaining notes are on the crystal's structure and ground state.", "r²SCAN can choose the wrong magnetic order, or give one to a crystal that really has none."], "caution": "The crystal's structure or ground state is in some doubt; see the notes after the results.", "values": {"sites": {"La1": {"Vzz_1e21_V_per_m2": -21.2, "asymmetry": 0.27, "Vzz_axis": "at 37° to its shortest bond (to O)", "isotope": "139La", "quadrupole_coupling_size_MHz": 106, "highest_NQR_line_MHz": 22.5}, "La2": {"Vzz_1e21_V_per_m2": 3.62, "asymmetry": 0.54, "Vzz_axis": "along b", "isotope": "139La", "quadrupole_coupling_size_MHz": 18.0, "highest_NQR_line_MHz": 3.74}, "La3": {"Vzz_1e21_V_per_m2": 4.82, "asymmetry": 0.33, "Vzz_axis": "along b", "isotope": "139La", "quadrupole_coupling_size_MHz": 24.0, "highest_NQR_line_MHz": 5.09}, "Tc": {"Vzz_1e21_V_per_m2": 11.6, "asymmetry": 0.77, "isotope": "99Tc", "quadrupole_coupling_size_MHz": 36.3, "highest_NQR_line_MHz": 5.75}, "O1": {"Vzz_1e21_V_per_m2": -7.31, "asymmetry": 0.68, "isotope": "17O", "quadrupole_coupling_size_MHz": 4.52, "highest_NQR_line_MHz": 1.26}, "O2": {"Vzz_1e21_V_per_m2": 5.0, "asymmetry": 0.73, "isotope": "17O", "quadrupole_coupling_size_MHz": 3.1, "highest_NQR_line_MHz": 0.856}, "O3": {"Vzz_1e21_V_per_m2": -1.17, "asymmetry": 0.07, "isotope": "17O", "quadrupole_coupling_size_MHz": 0.723, "highest_NQR_line_MHz": 0.217}, "O4": {"Vzz_1e21_V_per_m2": -4.14, "asymmetry": 0.56, "isotope": "17O", "quadrupole_coupling_size_MHz": 2.56, "highest_NQR_line_MHz": 0.728}}}, "structure": {"cell": {"a": 13.032, "b": 5.869, "c": 7.917, "beta": 107.72}, "sites": [["La", "2a", 0, 0, 0], ["La", "4i", 0.3097, 0, 0.1458], ["La", "4i", 0.3127, 0, 0.6674], ["Tc", "4h", 0, 0.2219, 0.5], ["O", "4i", 0.001, 0, 0.6897], ["O", "4i", 0.4995, 0, 0.3377], ["O", "8j", 0.156, 0.2504, 0.0787], ["O", "8j", 0.1565, 0.2479, 0.5767]], "relaxed_in": "r²SCAN", "starting_structure": "a calculated one from the Open Quantum Materials Database"}, "ground_state": {"method": "r²SCAN", "program": "dft", "energy_above_hull_meV_per_atom": 0, "magnetic_order": "antiferromagnetic"}, "notes_on_the_results": {"notes": ["The remaining notes are on the crystal's structure and ground state.", "Without a U, the gap in r²SCAN of a compound with moments on an open d shell can be several times too narrow."]}, "run_times": {"this_property": ["r²SCAN single point with electric field gradients (38 atoms, 72 k-points, spin-polarised): 89 s on 16 vCPUs (Intel Xeon)."]}}